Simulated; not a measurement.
{"formula": "C6H18F4GeP2", "space_group": "P2_1/c", "property": "refractive index and optical absorption", "method": {"name": "r²SCAN+rVV10 by independent particles, moved to HSE06's gap, without excitons, local fields, phonons or spin–orbit coupling", "program": "dft", "known_error": "In our tests on three crystals of molecules or rare-gas atoms the refractive index was 6 to 9% too high, partly because their relaxed cells are denser than the measured ones."}, "notes": ["The onsets rest on HSE06's gap, which is too narrow in such crystals, and leave out excitons, which lower a real edge and so take back much of that error, or reverse it. In our two tests, that gap lay 0.3 and 0.4 eV above the measured edge of absorption.", "The remaining notes are on the crystal's structure and ground state.", "In a crystal of molecules, the gap in r²SCAN+rVV10 was typically 35 to 45% narrower than by G₀W₀ in our tests."], "values": {"refractive_index_at_long_wavelengths": 1.61, "electronic_permittivity": 2.58, "refractive_index_at_589_nm": 1.62, "refractive_index_at_589_nm_by_polarisation": {"at 8° from a": 1.62, "nearly perpendicular to the ab plane": 1.63, "along b": 1.63}, "birefringence_at_long_wavelengths": 0.009, "birefringence_at_589_nm": 0.011, "abbe_number": 53, "onset_of_direct_absorption_at_1_per_μm_eV": 6.98, "onset_above_band_gap_eV": 0.13, "onset_of_direct_absorption_at_10_per_μm_eV": 7.09, "direct_absorption_at_589_nm_per_μm": 0, "efficiency_of_an_ideal_solar_cell_0.5_μm_thick_by_direct_absorption_percent": 0.0}, "structure": {"cell": {"a": 5.997, "b": 9.901, "c": 11.153, "beta": 120.93}, "sites": [["Ge", "2a", 0, 0, 0], ["C", "4e", 0.1315, 0.1772, 0.6441], ["C", "4e", 0.2481, 0.6726, 0.3254], ["C", "4e", 0.3018, 0.1051, 0.345], ["P", "4e", 0.0485, 0.1556, 0.1723], ["H", "4e", 0.017, 0.6424, 0.9596], ["H", "4e", 0.1441, 0.1115, 0.7257], ["H", "4e", 0.2208, 0.7463, 0.2459], ["H", "4e", 0.3103, 0.575, 0.3076], ["H", "4e", 0.3198, 0.1791, 0.6516], ["H", "4e", 0.2751, -0.0007, 0.3618], ["H", "4e", 0.2933, 0.1697, 0.4217], ["H", "4e", 0.4007, 0.7044, 0.4292], ["H", "4e", 0.4892, 0.1161, 0.3521], ["F", "4e", 0.1515, 0.118, 0.9353], ["F", "4e", 0.3166, 0.5766, 0.6214]], "relaxed_in": "r²SCAN+rVV10", "starting_structure": "a measured one from the Crystallography Open Database"}, "ground_state": {"method": "r²SCAN+rVV10", "program": "dft", "energy_above_hull_meV_per_atom": 0, "magnetic_order": "none"}, "notes_on_the_results": {"notes": ["Every transition is moved up by 0.95 eV, which makes the least direct gap 6.96 eV, as in HSE06. The band gap in HSE06 is 6.85 eV, and without phonons nothing is absorbed between the two.", "The transition across r²SCAN+rVV10's least direct gap, at Γ, is forbidden or nearly so: its Kane energy 2|p|²/m is under 0.01 eV. The first transition at that point whose mean Kane energy is 1 eV or more lies 0.24 eV higher.", "Some polarisation reaches 1 per μm at 6.97 eV, and at 7.09 eV all of them do, a spread of 0.12 eV. The first polarisation lies along b and the last nearly perpendicular to the bc plane, 90° apart.", "Up to 14 eV, the mean ε₂, smoothed by 0.1 eV, has peaks of 2.6 at 7.4 eV, 3.4 at 10.1 eV, 3.6 at 10.9 eV and 3.4 at 12.6 eV.", "The remaining notes are on the crystal's structure and ground state.", "Its volume ends 5% smaller than in the measured structure from which it began. The calculation leaves out thermal and zero-point expansion."]}, "run_times": {"this_property": ["HSE06 single point with band energies (62 atoms, 8 k-points, bands at 6 k-points): 40 s on 16 vCPUs (Intel Xeon).", "r²SCAN+rVV10 single point with independent-particle optics (62 atoms, 45 k-points, 245 bands, k·p interpolation between the k-points): 70 s on 16 vCPUs (Intel Xeon).", "r²SCAN+rVV10 single point with independent-particle optics (62 atoms, 45 k-points, 1 k-point for the optics, 105 empty bands): 44 s on 16 vCPUs (Intel Xeon).", "Together these used 41 vCPU-minutes."]}}